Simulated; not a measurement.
{"formula": "Hf3Ni4Bi4", "space_group": "I-42m", "property": "point defect", "of": {"defect": "N on Bi's site", "site": ["Bi", "4c", 0, 0.5, 0]}, "method": {"name": "r²SCAN supercell at one k-point, searched from several starting structures in PBEsol, corrected for its size, and set against HSE06's band edges", "program": "VASP 6.6.1, with our DFT code for the band edges and the permittivity, and pydefect 0.10.1 for the correction"}, "notes": ["This method has missed carriers that trap themselves on low-spin Co in its oxides, so it may miss one on Ni here, and a level near a band edge may in truth be deeper.", "N₂ is taken as no richer than at 1000 K and 1 bar, and all else is at 0 K.", "The remaining notes are on the crystal's structure and ground state.", "Without spin–orbit coupling, the gap in r²SCAN of a compound of Pb, Bi or Po can be far wider than the real one, as it is in PbTe and Bi₂Te₃."], "caution": "Some of these results are doubtful; see the notes after them.", "values": {"host_band_gap_eV": 0.56, "stable_charges": [0, -1, -2], "further_charges_may_be_stable": true, "transition_levels": [{"charges": "0/-1", "above_valence_band_eV": null, "below_conduction_band_eV": null}, {"charges": "-1/-2", "above_valence_band_eV": 0.17, "below_conduction_band_eV": 0.39}], "formation_energy_with_fermi_level_at_valence_band_top_eV": {"0": null, "-1": 5.91, "-2": 6.08, "-3": 6.75, "-4": 7.44}, "formation_energy_with_fermi_level_in_mid_gap_eV": 5.52, "growth_for_these_energies": {"favours_the_defect": "most", "chemical_potentials_from_elements_at_0_K_eV": {"N": -3.03, "Bi": 0.0}, "in_equilibrium_with": ["elemental Bi", "solid HfNi₃ from the Materials Project", "solid HfN from OQMD"]}, "unpaired_electrons": {"-1": 1, "-2": 0}}, "structure": {"cell": {"a": 6.18, "c": 12.161}, "sites": [["Hf", "2a", 0, 0, 0], ["Hf", "4d", 0, 0.5, 0.25], ["Ni", "8i", 0.2339, 0.2339, 0.1305], ["Bi", "4c", 0, 0.5, 0], ["Bi", "4e", 0, 0, 0.2686]], "relaxed_in": "r²SCAN", "starting_structure": "a calculated one from the Open Quantum Materials Database"}, "ground_state": {"method": "r²SCAN", "program": "our DFT code", "energy_above_hull_meV_per_atom": 0, "magnetic_order": "none"}, "notes_on_the_results": {"notes": ["Charges from +2 to −4 were calculated, in a supercell of 55 atoms whose images lie 11.5 Å apart. There, at one mean-value k-point, away from Γ, VASP relaxed 33 defect structures with PBEsol, and then, with r²SCAN, the best at each charge that the defect held. A relaxation stops, often at its first step in the second functional, once it is predicted to gain under 4 meV more in the first or 8 meV in the second, and that gain is counted. One that runs out of steps may have up to 50 meV left. The size correction (after Kumagai and Oba) uses a static permittivity of 24 to 25 by axis. Of two sites it is on the one that is lowest at a charge of 0, by 0.07 eV in PBEsol. Its other charges were started only there, and on another site its levels may differ.", "Aligned by the mean electrostatic potential, HSE06's valence-band top lies 0.13 eV below r²SCAN's, and its conduction-band bottom 0.06 eV below r²SCAN's, whose gap is 0.49 eV with the supercell's settings. These values leave out spin–orbit coupling, which hardly changes the ground state's gap. Unless it is said below, a deep level stays put while those edges move, so its depth changes by that edge's shift.", "The level (0/−1) isn't given: a further hole may well be held like the one before it, but this method can't show how deeply. It isn't known whether the defect can turn positive. At a charge of −1 the hole has a wide orbital made of the band's own states, so that hole's energy is counted from the valence-band top, and moves with it from r²SCAN to HSE06.", "At a charge of −1, with one unpaired electron and 31% of the atoms' spin on two Ni, it has 1 Ni at 1.93 Å and 3 Hf at 1.95 to 2.20 Å, where Bi had 4 Ni at 2.70 Å and 4 Hf at 3.04 to 3.09 Å (of which 1 Hf is now 4.23 Å away and 3 Ni are now 3.04 to 3.63 Å away), and lies 1.2 Å off the site, and one Hf atom has moved 2.6 Å towards the defect's site. At a charge of −2, it has 1 Ni at 1.94 Å and 3 Hf at 1.95 to 2.20 Å, where Bi had 4 Ni at 2.70 Å and 4 Hf at 3.04 to 3.09 Å (of which 1 Hf is now 4.23 Å away and 3 Ni are now 3.03 to 3.62 Å away), and lies 1.2 Å off the site, and one Hf atom has moved 2.6 Å towards the defect's site.", "At a charge of 0 it or the atoms near it can rearrange, but the best such structure that was found misses being stable by 0.14 eV where it comes nearest: it has 1 Ni at 1.94 Å and 2 Hf at 2.03 Å, where Bi had 4 Ni at 2.70 Å and 4 Hf at 3.04 to 3.09 Å (of which 2 Hf are now 4.15 to 4.30 Å away and 3 Ni are now 2.97 to 4.05 Å away), and lies 1.4 Å off the site.", "The following capture's numbers are only for information, and aren't settled, since a carrier has a wide orbital, which so small a cell confines. At a charge of −1 the defect can capture an electron from the conduction-band bottom, which frees 0.39 eV. The atoms then move, by 1.1 amu^½ Å in mass-weighted distance, and give 0.04 eV to phonons, so the emission peaks at 0.35 eV. They relax too little within the cell for the phonons' energy to be told from noise, but by a classical estimate the band is 0.11 eV wide at half its height at 300 K. As it came, that energy is 30 meV, for a Huang–Rhys factor of 1.3, which is only for information. The two states' parabolas cross 0.81 eV up, which is the classical barrier to capture without light. Any error in HSE06's gap passes into these energies.", "These further numbers aren't settled. By r²SCAN's own states, at +2, +1, 0, −1, −2, −3 and −4, (0/−1) lies 0.13 eV inside the valence band. A carrier in a wide orbital is counted from its band edge there, and moves with it from r²SCAN to HSE06. The energy of so spread a hole depends on the cell. At its one k-point, the perfect crystal's highest filled level lies 0.37 eV below the valence-band top.", "These numbers aren't settled, and are only for information. With the Fermi level at the valence-band top, the formation energy came out at 5.90 eV or less at a charge of 0. A bound isn't a run's energy, but that of the next charge with a weakly bound carrier added.", "With the Fermi level at the valence-band top, the formation energy is 6.29 eV at a charge of +2 and 6.04 eV at +1. By these runs those charges are never stable, and in a larger cell the defect may not keep them.", "At a charge of −4, where it isn't stable, the last carriers may be the band's own, which only so small a cell holds near the defect. The size correction reaches 1.7 eV, so the energy at a charge of −4 is less sure. An electron that might trap itself beside it wasn't sought. Only the nearest neighbours are listed, so longer bonds may be left out."], "on_the_method": {"known_error": "This sort of defect wasn't checked systematically, but donors' levels deeper than 0.1 eV were 0.4 eV from measured ones on average, and anion vacancies' 0.6 eV; formation energies were 0.5 eV off for Schottky and Frenkel pairs, nearly all in halides, and a like calculation of neutral oxygen vacancies was 0.8 eV off."}}, "run_times": {"this_property": ["Our DFT code, r²SCAN single point (11 atoms, 36 k-points): 15 s on 4 vCPUs (Intel Xeon).", "Our DFT code, HSE06 single point with band energies (11 atoms, 75 k-points, bands at 8 k-points): 2.6 min on 16 vCPUs (AMD EPYC).", "Our DFT code, r²SCAN single point with band energies (11 atoms, 75 k-points, bands at 4 k-points): 20 s on 4 vCPUs (Intel Xeon).", "Our DFT code, r²SCAN DFPT Γ-point phonons, permittivity and Born charges with their ground state (11 atoms, 5×5×5 k-mesh, 7×7×7 k-mesh for the density and further k-points of its own for the field's response): 3.6 min on 16 vCPUs (Intel Xeon).", "pydefect, finite-size charge corrections, 36 runs: 1 to 3 s each on 4 vCPUs, summing to 80 s.", "Its runs, timed or not, include those on the perfect crystal, and any on an element, but not those behind its hull of competing phases."]}}